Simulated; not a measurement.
{"formula": "La4TcCl5", "space_group": "C2/m", "property": "Bader charges", "method": {"name": "r²SCAN+rVV10, with Bader's analysis of the density", "program": "our DFT code", "known_error": "In our tests on over 100 crystals, our DFT code's and VASP's mean charges of an element differed by 0.01 e in the median, and by about 0.3 e at most, in perchlorates, where our DFT code's match a calculation with all the electrons."}, "notes": ["Sites are numbered by element in the order of the structure's list, and are given only where an element's atoms differ by 0.05 e or more.", "A Bader charge is not an oxidation state: in a salt it's usually smaller, and in an alloy it also counts how the atoms share the space.", "Our own script averages the atoms' charges, and gives any maximum of the density on a bond between two like atoms of a non-metal or metalloid to those atoms.", "Electrons between the atoms, as in an electride, count as an atom's unless the density has a maximum there.", "The remaining notes are on the crystal's structure and ground state.", "Without a U, r²SCAN+rVV10 can turn an insulating oxide or halide with moments into a metal.", "r²SCAN+rVV10 can give a metal moments that are too large, or that the real one lacks, and can choose the wrong order."], "caution": "The crystal's structure or ground state is in some doubt; see the notes after the results.", "values": {"mean_charges_e": {"La": 1.49, "Tc": -1.95, "Cl": -0.8}, "charges_of_unlike_sites_e": {"La1": 1.45, "La2": 1.53, "Cl1": -0.84, "Cl2": -0.81, "Cl3": -0.77}, "mean_basin_volumes_Å3": {"La": 24.9, "Tc": 33.5, "Cl": 32.6}}, "structure": {"cell": {"a": 17.89, "b": 4.207, "c": 8.725, "beta": 114.32}, "sites": [["La", "4i", 0.1542, 0, 0.0676], ["La", "4i", 0.4688, 0, 0.7309], ["Tc", "2a", 0, 0, 0], ["Cl", "2c", 0, 0, 0.5], ["Cl", "4i", 0.3477, 0, 0.1738], ["Cl", "4i", 0.2985, 0, 0.6783]], "relaxed_in": "r²SCAN+rVV10", "starting_structure": "a calculated one from the Alexandria database"}, "ground_state": {"method": "r²SCAN+rVV10", "program": "our DFT code", "energy_above_hull_meV_per_atom": 34, "magnetic_order": "ferromagnetic", "kind_of_order_is_decided_in_this_method": false}, "notes_on_the_results": {"notes": ["The remaining notes are on the crystal's structure and ground state.", "The crystal's relaxation moved far from the starting structure.", "The magnetic order is undecided, since the lowest states are too close to rank with confidence."]}, "run_times": {"this_property": ["Our DFT code, r²SCAN+rVV10 single point with Bader charges (10 atoms, 405 k-points, spin-polarised): 2.0 min on 16 vCPUs (Intel Xeon)."]}}